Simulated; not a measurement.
{"formula": "Mn3O4", "space_group": "I4_1/amd", "property": "the optical frequencies, with the atoms that move in each", "method": {"name": "lattice dynamics at Γ, starting from the crystal as relaxed in MS2", "program": "VASP 6.6.1", "run_in": "MS2", "as_run": ["VASP calculated the vibrations at Γ from displacements in MS2, for the relaxed crystal, in its magnetic order and averaged over that order's domains."], "in_general": "The harmonic frequencies at the zone centre of the primitive cell are calculated in the ground state's own method and magnetic order, for a metal or an insulator. They leave out the longitudinal shift, anharmonicity and the rest of the zone, so they can't show that a crystal is stable. Against 15 or more crystals' measurements, r²SCAN's and HSE06's highest frequency was typically 2 or 3% off, more if soft. Our DFT code gives the force constants, or VASP the forces on displaced atoms, from which our own scripts take them. The scripts impose the crystal's symmetry and the acoustic sum rule, and find the modes."}, "notes": ["VASP calculated the vibrations at Γ from displacements in MS2, for the relaxed crystal, in its magnetic order and averaged over that order's domains."], "structure": {"origin_choice": 2, "cell": {"a": 5.736, "c": 9.427}, "sites": [["Mn", "4a", 0, 0.75, 0.125], ["Mn", "8d", 0, 0, 0.5], ["O", "16h", 0, 0.0266, 0.2574]], "relaxed_in": "MS2", "starting_structure": "a measured one from the Crystallography Open Database"}, "values": {"lowest_optical_vibration_at_Γ_in_cm⁻¹": 116, "highest_vibration_at_Γ_without_the_longitudinal_shift_in_cm⁻¹": 635}, "notes_on_the_results": {"notes": ["Optical vibrations at Γ in cm⁻¹, each with the element that has the largest share of its kinetic energy: 116 (×2, 81% Mn), 154 (×2, 94% Mn), 156 (×2, 82% Mn), 169 (77% Mn), 180 (95% Mn), 185 (96% Mn), 214 (80% Mn), 225 (×2, 52% O), 259 (88% Mn), 274 (70% O), 283 (×2, 88% O), 302 (100% O), 350 (80% O), 360 (56% O), 362 (×2, 56% O), 378 (100% O), 384 (85% Mn), 394 (100% O), 439 (53% O), 462 (80% O), 482 (×2, 94% O), 485 (×2, 67% O), 510 (88% O), 561 (×2, 100% O), 584 (81% O), 590 (×2, 72% O), 610 (98% O), 623 (87% O), 635 (100% O). In a polar crystal these are the transverse frequencies.", "Each element's frequency in cm⁻¹, if one of its atoms moved in every primitive cell, all in step, with the other atoms held, as a root mean square over sites and directions: Mn 276 and O 446. The root mean square of all the frequencies at Γ, with the three acoustic ones as zero, is 383 cm⁻¹."]}, "run_times": {"this_calculation": ["VASP, MS2 forces in one displaced cell for Γ phonons, 22 runs (14 atoms, 144 k-points, spin-polarised): 9.7 to 20 min each on 16 vCPUs, summing to 4.8 h."]}}